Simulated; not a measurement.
{"formula": "ZnSnO3", "space_group": "R3c", "property": "point defect", "of": {"defect": "Sb on Sn's site"}, "method": {"name": "r²SCAN supercell at one k-point, searched from several starting structures in PBEsol, relaxed in VASP, given its energies by single points in our DFT code, corrected for its size, and set against HSE06's band edges", "program": "VASP 6.6.1 for the supercells' structures, with our DFT code for their energies, our DFT code for the band edges and the permittivity, and pydefect 0.10.1 for the correction", "known_error": "Twenty donors' levels were 0.15 eV from measured ones on average, but the seven deeper than 0.1 eV were 0.4 off and the worst 1.4; formation energies were 0.5 eV off for Schottky and Frenkel pairs, nearly all in halides, and a like calculation of neutral oxygen vacancies was 0.8 eV off. All those tests but the oxygen vacancies' had VASP's energies for the supercells, and not our DFT code's. The cells weren't relaxed again in our DFT code, which would usually change the energies only slightly."}, "notes": ["Charges from +1 to −1 were calculated, in a supercell of 80 atoms whose images lie 10.5 Å apart. There, at one mean-value k-point, away from Γ, VASP relaxed nine defect structures with PBEsol, and then, with r²SCAN, the best at each charge that the defect held. A relaxation stops, often at its first step in the second functional, once it is predicted to gain under 4 meV more in the first or 8 meV in the second, and that gain is counted. One that runs out of steps may have up to 50 meV left. The size correction (after Kumagai and Oba) uses a static permittivity of 13 to 22 by axis.", "The remaining notes are on the crystal's structure and ground state.", "The gap of an oxide of Zn, Cd, In or tetravalent Sn in r²SCAN is often half the real one."], "caution": "Some of these results are doubtful; see the notes after them.", "structure": {"cell": {"a": 5.27, "c": 14.02}, "sites": [["Zn", "6a", 0, 0, 0], ["Sn", "6a", 0, 0, 0.2179], ["O", "18b", 0.0358, 0.3569, 0.2876]], "relaxed_in": "r²SCAN", "starting_structure": "a calculated one from the Materials Project"}, "values": {"host_band_gap_eV": 3.14, "stable_charges": [1, 0], "transition_levels": [{"charges": "+1/0", "above_valence_band_eV": 3.13, "below_conduction_band_eV": 0.01, "kind": "shallow donor"}], "formation_energy_with_fermi_level_at_valence_band_top_eV": {"+1": -2.86, "0": 0.27}, "formation_energy_with_fermi_level_in_mid_gap_eV": -1.29, "growth_for_these_energies": {"favours_the_defect": "most", "chemical_potentials_from_elements_at_0_K_eV": {"Sb": -0.35, "Sn": -1.36}, "in_equilibrium_with": ["the phases into which the crystal would decompose, in its place", "solid SnO₂ from the Materials Project", "solid Zn₇Sb₂O₁₂", "solid ZnSb₂O₄ from the Materials Project"]}}, "ground_state": {"method": "r²SCAN", "program": "our DFT code", "energy_above_hull_meV_per_atom": 32, "magnetic_order": "none"}, "notes_on_the_results": {"notes": ["Aligned by the mean electrostatic potential, HSE06's valence-band top lies 0.94 eV below r²SCAN's, and its conduction-band bottom 0.19 eV above r²SCAN's, whose gap is 2.01 eV with the supercell's settings. These values leave out spin–orbit coupling, which hardly changes the ground state's gap. Unless it is said below, a deep level stays put while those edges move, so its depth changes by that edge's shift.", "The formation energies and levels are from single points in our DFT code with r²SCAN, at the same k-point, on the structures that VASP relaxed: the perfect cell's and the defect's at charges of +1 and −1. The elements' energies are our DFT code's too, as the chemical potentials are. The structures, the spins, the orbitals that decide which states count and the band masses are VASP's. So are r²SCAN's own gap and band edges above.", "The level (+1/0) is shallow: no deeper state of its electron was found by a search that began in PBEsol, and a hydrogen-like model with a calculated band mass of 0.23 free-electron masses binds it by roughly 0.013 eV.", "At a charge of +1, it has 6 O at 1.99 to 2.03 Å, where Sn had 6 O at 2.04 to 2.10 Å.", "These energies put the crystal 32 meV per atom above its competing phases of other formulas, so it is taken as level with them, which narrows the chemical potentials' range or fixes them.", "At a charge of −1 the extra electrons spread widely from each of the search's usual starting structures that settled in PBEsol, whose conduction band lies too low. So four distorted starting structures were relaxed again at a k-point where that band lies 0.81 eV higher. The lowest structure that kept those electrons localised was relaxed in r²SCAN at the usual k-point, and kept them there too.", "With the Fermi level at the valence-band top, the formation energy is 4.88 eV at a charge of −1. By these runs that charge is never stable, and in a larger cell the defect may not keep it.", "O₂ is taken as no richer than at 1000 K and 1 bar, and all else is at 0 K. With the Fermi level less than 2.86 eV above the valence-band top its energy is below zero, so it would form until it had pushed the Fermi level back.", "Only the nearest neighbours are listed, so longer bonds may be left out. HSE06 often makes so wide a gap too narrow, by a few tenths of an eV or, in the widest, by over 2 eV, so levels may lie further from one edge or both than is given, and one just inside the true gap may be missed. The edges' error also passes into the formation energies of charged states, and of those with a shallow or localised carrier.", "The remaining notes are on the crystal's structure and ground state.", "Only estimates put some other structures of this formula higher, so one may still be lower. They rest partly on a stored DFT result in VASP's r²SCAN+rVV10, shifted by a fit to the scale of our DFT code's r²SCAN, and partly on a structure that a learned potential relaxed, and DFT didn't."]}, "run_times": {"this_property": ["Our DFT code, r²SCAN single point, 4 runs: from 4 s (10 atoms, 108 k-points) to 2.4 min (80 atoms, 1 k-point) on 4 vCPUs, summing to 4.0 min.", "Our DFT code, HSE06 single point (10 atoms, 108 k-points): 14 s on 16 vCPUs (Intel Xeon).", "Our DFT code, r²SCAN single point with band energies (10 atoms, 196 k-points, bands at 4 k-points): 5 s on 4 vCPUs (AMD EPYC).", "Our DFT code, r²SCAN DFPT Γ-point phonons, permittivity and Born charges with their ground state (10 atoms, 5×5×5 k-mesh, further k-points of its own for the field's response): 28 s on 16 vCPUs (AMD EPYC).", "pydefect, finite-size charge corrections, 13 runs: 2 to 3 s each on 4 vCPUs, summing to 28 s.", "Its runs, timed or not, include those on the perfect crystal, and any on an element, but not those behind its hull of competing phases."]}}